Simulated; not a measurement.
{"fragment": "Co", "formula": "Co", "face": "CoSi₂(111)", "about": "Part of a network of reactions for the thermal atomic layer deposition of CoSi2 on itself. The slab was cut from the crystal at rev-vdW-DF2's lattice (a = 5.349 Å), and is 10.7 Å thick, with its lowest 50% of atoms held and Si outermost. In rev-vdW-DF2 it had the lowest surface energy of 18 endings of 9 low-index faces that aren't polar, each in its smallest cell, at chemical potentials midway between those of the film's equilibria with its two neighbouring solids. In rev-vdW-DF2's tests of this slab with Cl, CO and an adatom, a finer k-mesh than the energies' moved an energy of adsorption by up to 0.02 eV (1.6%), a wider cell (where the site was the same) by 0.01 eV (1.2%), and more held layers by 0.09 eV (7.5%), where the percentages are of those energies' mean size.", "method": "Plane-wave PAW DFT. rev-vdW-DF2 made the structures and vibrations, from starts that learned potentials proposed, and r²SCAN+rVV10, optB88-vdW and RPBE are single points on those structures. optB88-vdW is close kin to rev-vdW-DF2, so their agreement shows little, and RPBE has no dispersion, so it binds large fragments too weakly. A star marks what is adsorbed. Each fragment is alone in its cell on a clean face, where a film that grows is crowded and rough. Energies are electronic, with no zero-point energy unless they say so. The slab is Co36Si72, with its lowest 54 atoms held, in a cell of 1.12 nm² by 25 Å, with a dipole correction. Its k-mesh is 2×2 shifted for structures and 3×3 shifted for energies, which are extrapolated from a Gaussian smearing of 0.2 eV. Each energy had a search for lower electronic states. rev-vdW-DF2's also tested for a magnet, and the other methods have spin only where it found one. Free molecules and solids were relaxed in rev-vdW-DF2 too, in cells and meshes of their own, and each method has one cutoff for them and the slab. Atoms count as bonded within 1.22 times the sum of their covalent radii plus 0.1 Å, and hollows of different stacking aren't told apart. Wavenumbers are with the slab held still, so by the reduced mass the stretch of a bond to one of its atoms is too low, by up to about half where that atom is much the lighter.", "search": "The learned potential PET-MAD relaxed 32 starts, which were made by docking it at random sites. Another learned potential relaxed 48 more starts. DFT relaxed 2 of the proposed structures.", "known_errors": ["Against 9 binding energies of H, O and small molecules on Ru, Rh and Ir, derived from measurements, the mean absolute error was 0.33 eV (29% of the mean size) in rev-vdW-DF2, 0.49 (43%) in r²SCAN+rVV10, 0.33 (29%) in optB88-vdW and 0.29 (25%) in RPBE. In rev-vdW-DF2, all of them were too strong. RPBE's error is mostly that of NH₃ and two alkanes, which it binds too weakly or not at all. In rev-vdW-DF2, 7 differences between them of over 0.2 eV (0.61 on average) were 25% off, and 100% had the right sign. So rev-vdW-DF2 missed our pass mark (0.2 eV and 25%, with differences under 50% off and 85% right in sign). Trends between faces are barely tested. No measured case had a halogen, a precursor or a large ligand, or was on Mo or a compound.", "A random 75 early fragments were searched again, about three times as hard and from another seed. In rev-vdW-DF2 that found a state over 0.1 eV lower (3% of a mean formation energy) in 6 of them, by at most 0.8 eV. The larger ones among them had had about 50 to 65 starts on PET-MAD, where later ones have 112."], "formation_energy_eV": {"reaction": "Co(solid) → Co*", "rev-vdW-DF2": -0.24, "r²SCAN+rVV10": -0.29, "optB88-vdW": -0.21, "RPBE": -0.38, "range": "0.17 eV, 61% of their mean size (0.08 eV without RPBE)", "signs": "agree"}, "in_rev-vdW-DF2": {"bonded": "Co to 3 Co and 4 Si", "bonds_to_the_slab_Å": {"Co1–Si(s)": [2.18, 2.29, 2.29, 2.29], "Co1–Co(s)": [2.51, 2.51, 2.51]}, "bader_charge_e": -0.28, "work_function_eV": {"clean": 5.15, "with_it": 5.06}, "d_band_centre_of_the_bonded_atoms_when_clean_eV": -1.26, "moment_of_the_cell_μB": 0.86, "largest_move_of_a_slab_atom_Å": 0.18, "wavenumbers_cm-1": "208 209 217", "poses_and_their_eV_above_it_on_the_structures_mesh": [["Co to 3 Co and 4 Si", 0.0], ["Co to 1 Co and 3 Si", 1.68]], "structure_Å": "Co1 0.00 0.00 0.61; Si(s) 0.00 0.00 -1.57; Co(s) 1.88 -1.09 -0.64; Co(s) 0.01 2.17 -0.64; Co(s) -1.88 -1.09 -0.64; Si(s) 0.00 -2.25 0.17; Si(s) -1.94 1.12 0.17; Si(s) 1.94 1.13 0.17"}, "run_times": ["a search for a fragment's poses with the learned potential PET-MAD (109 atoms): 105 s on 16 vCPUs (AMD EPYC).", "relaxations with a learned potential, and not DFT (109 atoms): 6 s on one shared H100.", "rev-vdW-DF2 relaxation of a slab, 3 runs (108 to 109 atoms): 32 to 315 s each on 16 vCPUs (AMD EPYC).", "rev-vdW-DF2 single point on a slab, with a search for lower electronic states, 2 runs (108 atoms): 21 to 331 s each on 16 vCPUs (AMD EPYC).", "r²SCAN+rVV10 single point on a slab, with a search for lower electronic states (108 atoms): 135 s on 16 vCPUs (AMD EPYC).", "optB88-vdW single point on a slab, with a search for lower electronic states (108 atoms): 38 s on 16 vCPUs (AMD EPYC).", "RPBE single point on a slab, with a search for lower electronic states (108 atoms): 31 s on 16 vCPUs (AMD EPYC).", "rev-vdW-DF2 single point on a slab, with a search for lower electronic states (109 atoms): 259 s on 32 vCPUs (AMD EPYC).", "rev-vdW-DF2 force constants of an adsorbate by finite differences in the DFT code (109 atoms): 229 s on 16 vCPUs (AMD EPYC).", "r²SCAN+rVV10 single point on a slab, with a search for lower electronic states (109 atoms): 276 s on 32 vCPUs (AMD EPYC).", "optB88-vdW single point on a slab, with a search for lower electronic states (109 atoms): 190 s on 32 vCPUs (AMD EPYC).", "RPBE single point on a slab, with a search for lower electronic states (109 atoms): 166 s on 32 vCPUs (AMD EPYC)."]}